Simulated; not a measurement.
{"material": "amorphous Ti₅₂La₄₈ oxide", "family": "optical oxide films and glasses", "design": {"base": "Ti", "second": "La", "second_percent": 48, "third": null, "third_percent": 0, "fourth": null, "fourth_percent": 0}, "nominal_atomic_percent": {"La": 17.39, "O": 63.77, "Ti": 18.84}, "method": "One cell of this glass, which learned potentials quenched from the melt and DFT then relaxed. One cell's values scatter about the glass's. Springs kept the hot anions from pairing. So fast a quench leaves more disorder than a real glass has, and the composition may really crystallise or unmix. VASP then calculated the cells in r²SCAN+rVV10 at one k-point, without spin. A cell counts as relaxed if no force is over 0.15 eV/Å. A learned potential proposes how the ions follow a strain or a field, and directions in which it slides are pinned. That can leave one cell's modulus a fifth too high. The moduli are Voigt's averages, an upper bound. Neighbours are counted within 1.32 times the cation's usual distance to its three nearest anions, and their means are over the cations. The mean bond length averages each kind of bond's median. The formation energy is from the elements' crystals and molecules, whose runs had their own cutoff and k-meshes, with no correction. The electrons' responses are plain r²SCAN's. The spectrum is of independent electrons on a finer mesh, with the empty bands raised by HSE06's shift. Tauc's line is fitted where α is 30,000 to 200,000 per cm, and no gap is given where it ends well below the cells' lowest transitions. The index is at 633 nm, from ε∞ in a finite field, with that spectrum's dispersion.", "check_against_measurements": {"summary": "Against measurements on dense films and bulk glasses of oxides and oxynitrides, this method's mean error, and its root-mean-square error in a change, were: density 1% low and 5% (45 cases); Young's modulus 18% low and 21% (29 cases); index 1% high and 3% (34 cases); dielectric constant κ 3% low and 37% (76 cases); Tauc gap 13% low and 23% (31 cases, and 1 with no value). Over amorphous materials of all sorts, they were 1% high and 2% for 50 bond lengths, and 1% high and 13% for 53 coordination numbers. No formation energy or thermal conductivity was compared.", "properties": {"density": {"bar": "met", "least_change_taken_as_resolved": "12%"}, "Young's modulus": {"bar": "missed, with an error in a change of 21% (23% among films), against a bar of 11% and 64% for predicting no change", "least_change_taken_as_resolved": "26%"}, "refractive index": {"bar": "missed, with an error in a change of 4.1% among films, against a bar of 3.5% and 19% for predicting no change", "least_change_taken_as_resolved": "7%"}, "dielectric constant κ": {"bar": "missed, with an error in a change of 37% (45% among films), against a bar of 15% and 90% for predicting no change", "least_change_taken_as_resolved": "57%"}, "Tauc gap": {"bar": "missed, with an error in a change of 23%, against a bar of 9% and 39% for predicting no change", "least_change_taken_as_resolved": "26%"}, "mean bond length": {"bar": "missed, with an error in a change of 2.7% among films, against a bar of 2% and 22% for predicting no change", "least_change_taken_as_resolved": "4%"}, "mean coordination number": {"bar": "missed, with an error in a change of 13% (15% among films), against a bar of 10% and 69% for predicting no change", "least_change_taken_as_resolved": "17%"}}}, "known_limit": "In the comparison with measurements, five of nine films with much La or Zr had a calculated κ of 1.6 to 1.8 times the measured one, though two of LaLuO₃ had a third too little. So a rise in κ that comes from adding either may not be real.", "atoms_in_the_cell": {"La": 16, "O": 62, "Ti": 19}, "density_g_per_cm3": 5.174, "youngs_modulus_gpa": 107.356, "mean_coordination": 6.457, "mean_bond_length_angstrom": 2.257, "formation_energy_ev_per_atom": -3.571, "static_dielectric_constant": 26.003, "refractive_index": 2.193, "tauc_gap_ev": 4.291, "bulk_modulus_gpa": 111.193, "shear_modulus_gpa": 40.086, "electronic_dielectric_constant": 4.6, "hse06_gap_between_levels_at_gamma_ev": 4.457, "failures": [], "structure_from_the_learned_potential": {"cubic_cell_side_angstrom": 10.975, "positions_angstrom": {"La": [[4.106, 0.819, 10.754], [9.577, 8.771, 5.018], [10.879, 5.592, 8.125], [4.391, 3.646, 4.835], [4.219, 8.582, 1.625], [8.173, 3.393, 5.732], [10.395, 4.335, 0.58], [5.151, 8.711, 5.224], [1.085, 0.599, 5.806], [6.568, 3.17, 1.898], [6.231, 3.244, 8.96], [0.681, 10.644, 1.536], [3.983, 6.188, 7.591], [5.997, 9.15, 9.133], [10.102, 8.954, 8.96], [7.64, 9.642, 1.96]], "O": [[6.821, 4.41, 4.099], [5.972, 2.097, 0.02], [8.024, 10.221, 8.616], [4.952, 6.115, 4.997], [1.627, 0.718, 10.738], [4.154, 10.017, 7.449], [0.441, 2.258, 2.012], [3.348, 1.687, 6.423], [2.14, 4.866, 8.634], [9.82, 9.14, 0.358], [7.867, 10.189, 4.171], [0.912, 2.367, 7.39], [0.125, 6.806, 10.446], [6.11, 7.862, 2.975], [6.727, 4.733, 10.77], [4.275, 4.625, 10.027], [10.242, 0.618, 9.248], [9.73, 0.005, 6.488], [9.343, 8.182, 2.76], [3.258, 2.744, 0.947], [0.686, 9.777, 3.883], [10.17, 4.738, 6.018], [7.966, 7.489, 9.086], [8.803, 6.325, 0.93], [0.809, 7.043, 1.924], [10.535, 2.357, 4.673], [4.405, 3.938, 7.265], [9.478, 7.432, 7.078], [2.078, 4.243, 5.888], [2.995, 7.703, 3.488], [0.875, 6.997, 4.675], [8.887, 3.199, 1.861], [2.957, 4.717, 3.153], [5.95, 7.617, 7.312], [5.438, 10.438, 3.424], [5.213, 1.843, 3.432], [9.462, 0.368, 2.159], [5.642, 9.953, 0.36], [1.219, 7.774, 8.497], [2.579, 2.038, 3.699], [9.114, 4.996, 9.582], [3.382, 6.703, 0.442], [3.522, 8.081, 9.111], [7.936, 1.837, 3.873], [1.928, 8.983, 0.216], [6.051, 2.019, 5.888], [1.683, 4.609, 0.808], [3.175, 10.811, 1.926], [6.027, 7.193, 10.825], [6.204, 10.598, 6.081], [3.158, 10.321, 4.755], [8.168, 2.303, 7.836], [0.625, 3.167, 9.936], [0.471, 4.626, 3.338], [5.474, 5.374, 2.088], [7.291, 5.107, 7.344], [5.472, 0.975, 8.618], [2.946, 2.345, 9.159], [3.099, 7.945, 6.273], [0.965, 9.229, 6.349], [1.664, 10.752, 8.211], [7.534, 7.065, 5.18]], "Ti": [[7.632, 6.819, 7.066], [2.635, 3.136, 7.452], [2.511, 3.886, 10.315], [7.876, 6.13, 10.335], [2.11, 3.269, 2.263], [9.685, 1.957, 2.901], [10.155, 7.575, 1.236], [8.912, 0.665, 7.953], [0.445, 3.976, 5.019], [0.957, 1.398, 9.25], [1.748, 6.242, 3.222], [5.064, 5.749, 0.348], [2.449, 9.124, 7.747], [4.921, 0.706, 6.969], [3.78, 0.522, 3.453], [1.994, 7.485, 10.342], [6.623, 0.628, 4.493], [1.856, 8.609, 4.801], [6.307, 6.184, 3.856]]}}, "structure_relaxed_by_dft": {"cubic_cell_side_angstrom": 10.979, "positions_angstrom": {"La": [[4.121, 0.826, 10.781], [9.597, 8.774, 5.007], [10.915, 5.568, 8.133], [4.389, 3.638, 4.849], [4.22, 8.557, 1.595], [8.171, 3.405, 5.743], [10.411, 4.366, 0.612], [5.181, 8.727, 5.212], [1.101, 0.605, 5.806], [6.573, 3.203, 1.916], [6.238, 3.231, 8.97], [0.663, 10.653, 1.535], [3.989, 6.201, 7.558], [6.002, 9.155, 9.121], [10.142, 8.977, 8.928], [7.642, 9.651, 1.949]], "O": [[6.804, 4.421, 4.113], [5.98, 2.103, 0.055], [8.03, 10.226, 8.637], [4.93, 6.125, 4.994], [1.619, 0.712, 10.744], [4.162, 10.025, 7.434], [0.434, 2.254, 2.033], [3.346, 1.702, 6.445], [2.172, 4.866, 8.665], [9.826, 9.169, 0.313], [7.855, 10.188, 4.173], [0.915, 2.396, 7.396], [0.124, 6.819, 10.415], [6.109, 7.866, 2.97], [6.744, 4.735, 10.764], [4.291, 4.576, 10.06], [10.242, 0.638, 9.244], [9.755, 10.933, 6.521], [9.372, 8.225, 2.724], [3.236, 2.724, 0.97], [0.697, 9.808, 3.881], [10.167, 4.732, 6.037], [7.97, 7.499, 9.066], [8.793, 6.368, 0.904], [0.724, 6.9, 1.928], [10.531, 2.347, 4.692], [4.422, 3.947, 7.279], [9.479, 7.452, 7.064], [2.085, 4.287, 5.933], [2.957, 7.704, 3.447], [0.848, 7.033, 4.665], [8.891, 3.223, 1.87], [2.949, 4.706, 3.185], [5.946, 7.614, 7.308], [5.447, 10.444, 3.409], [5.221, 1.847, 3.42], [9.451, 0.377, 2.166], [5.633, 9.943, 0.352], [1.232, 7.754, 8.458], [2.576, 2.022, 3.729], [9.149, 5.006, 9.593], [3.377, 6.682, 0.393], [3.513, 8.115, 9.101], [7.947, 1.844, 3.888], [1.866, 8.929, 0.261], [6.041, 2.023, 5.895], [1.698, 4.604, 0.85], [3.177, 10.796, 1.915], [6.017, 7.196, 10.787], [6.22, 10.614, 6.081], [3.174, 10.331, 4.749], [8.165, 2.296, 7.812], [0.639, 3.177, 9.967], [0.483, 4.589, 3.382], [5.47, 5.397, 2.084], [7.294, 5.114, 7.371], [5.464, 0.971, 8.626], [2.945, 2.342, 9.175], [3.106, 7.966, 6.247], [0.992, 9.251, 6.345], [1.653, 10.756, 8.231], [7.512, 7.084, 5.184]], "Ti": [[7.642, 6.827, 7.075], [2.644, 3.156, 7.481], [2.516, 3.871, 10.357], [7.889, 6.134, 10.306], [2.092, 3.256, 2.297], [9.683, 1.968, 2.911], [10.158, 7.598, 1.196], [8.912, 0.654, 7.954], [0.456, 3.952, 5.067], [0.962, 1.4, 9.251], [1.735, 6.223, 3.239], [5.084, 5.737, 0.332], [2.459, 9.133, 7.728], [4.92, 0.718, 6.967], [3.781, 0.515, 3.442], [1.996, 7.468, 10.319], [6.625, 0.63, 4.487], [1.861, 8.614, 4.781], [6.298, 6.194, 3.864]]}}, "run_times": ["melt and quench on the learned potential PET-MAD-S 1.6 (with VASP's single points, to correct its pressure), 6 runs (97 to 102 atoms): 6,020 to 8,951 s each on 4 vCPUs (AMD EPYC).", "r²SCAN+rVV10 relaxation in VASP, 6 runs (97 to 102 atoms): 563 to 2,017 s each on 16 vCPUs (AMD EPYC, Intel Xeon).", "r²SCAN response to a field in VASP, 4 runs (97 to 102 atoms): 1,584 to 3,946 s each on 16 vCPUs (AMD EPYC, Intel Xeon).", "r²SCAN+rVV10 force constants in VASP, 4 runs (97 to 102 atoms): 1,039 to 2,282 s each on 16 vCPUs (AMD EPYC, Intel Xeon).", "r²SCAN+rVV10 elastic constants in VASP, 6 runs (97 to 102 atoms): 1,428 to 3,357 s each on 16 vCPUs (AMD EPYC, Intel Xeon).", "HSE06 levels in VASP, 4 runs (97 to 102 atoms): 513 to 667 s each on 16 vCPUs (AMD EPYC, Intel Xeon).", "r²SCAN optical spectrum in VASP, 4 runs (97 to 102 atoms): 1,009 to 3,195 s each on 16 vCPUs (AMD EPYC, Intel Xeon).", "r²SCAN response to a field in VASP (again, by damped steps, as the Born charges had missed their sum rule) (97 atoms): 1,654 s on 16 vCPUs (Intel Xeon)."]}